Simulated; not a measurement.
{"material": "Hf0.5Zr0.5O2 with Mg on 9.38% of the cation sites and compensating vacancies on 4.69% of the O sites, stress-free", "series": ["Hf0.5Zr0.5O2 with 3 X on cation sites and 3 anion vacancies, in a cell of 32 formula units, stress-free: the element X changes", "Hf0.5Zr0.5O2 with n Mg on cation sites and n anion vacancies, in a cell of 32 formula units, stress-free: the number n changes", "Fluorite oxides with 3 Mg on cation sites and 3 anion vacancies, in a cell of 32 formula units, stress-free: the host changes"], "method": "Plane-wave PAW DFT in our DFT code, with static nuclei, in a neutral periodic cell of 32 formula units, Zr15Hf14Mg3O61. Structures were searched with the learned potential PET-MAD, which also proposed the steps, and relaxed on r²SCAN+rVV10's forces at the k-point (¼, ¼, ¼). Values in r²SCAN, PBEsol and LDA are each relaxed again in that functional, on its own lattice, and HSE06's are single points on the r²SCAN+rVV10 structures. Energies, gaps and charges are taken on four k-points that include Γ, after a search for lower electronic states, which also tries spin in the main method, and in the others if the gap is narrow. A gap is between the last filled and the first empty level there, a defect's included. The smooth cutoff is centred at 570 eV, or 510 eV in HSE06. The cell's edges are free and its angles held, but for the monoclinic phase's own. The polar phase's long axis is a, its polar and spacer layers alternate along b, and its polar axis is c. Space groups are those of the pure oxides. Each phase was tested for a plateau by relaxing its atoms further, towards 0.001 eV/Å, and then its cell if they moved, and any fall of over 0.5 meV per formula unit was kept. The cations are in one fixed quasi-random arrangement. Coordinations are Hoppe's effective ones, with their weighted bond lengths. PET-MAD tried each compensating vacancy or guest anion on each site in turn, separately in each stress-free phase. With several such vacancies that reaches only a few of their arrangements, so a phase's lowest one may lie several to tens of meV per formula unit under the one that is given. The search for the tetragonal phase leans against forms in which Hf and Zr lose their eighth bond, and of two searches for a sevenfold phase, one that keeps it whole is preferred to one that half collapses. Two cells' levels are lined up by the mean electrostatic potential at their O atoms. There is no vibrational, surface or interface energy.", "known_errors": ["The checks against measurements give mean differences, for r²SCAN+rVV10 unless another method is named. Our marks were set beforehand. A value's is in brackets, and changes between compositions or stresses have to be within 50% of their size, with 80% going the right way.", "The polar phase's lattice constants, against measured ones of HfO2 with Ce, Y or Zr and of ZrO2: 0.6% off on 16 values (mark 1%). This met our marks.", "The HSE06 gap, against a film of Hf0.5Zr0.5O2: 6% too high on 1 value (mark 10%). This met our marks.", "The tetragonal phase's energy over the monoclinic's at 0 K, against the heats of that change in hot HfO2 and ZrO2: 28% too high on 2 values (mark 30%); the change is 98% off. This missed our marks.", "Whether the dopants with which one lab found a high remanent polarisation (Y, La, Sr, Ba, Nd, Sm and Er) favour polar over monoclinic HfO2, at 6.25%, more than those with a low one (Al, Ga, In, Mg, Co and Ni): 42 of 42 pairs go the right way. This met our marks. The order within either group wasn't tested.", "Which way HfO2's phases move with more Y, Sr, Ba, Mg or Ce, against experiment: 5 of 6 go the right way. This met our marks. The wrong one is Mg's.", "Other dopants weren't checked, nor the effects of vacancies or strain.", "VASP's r²SCAN+rVV10 differs by 6% on 23 energies (of 36 meV per formula unit on average).", "In undoped crystals, on 33 energies (of 47 meV per formula unit on average), the differences from the RPA are 6% for r²SCAN+rVV10, 33% for r²SCAN, 13% for PBEsol, 35% for LDA and 50% for HSE06.", "A doped cell's stress-free phases are searched twice, the second time harder. So a lower form may remain.", "Another quasi-random arrangement of the dopants changed 84 energies between phases by 24% on average, and 28 meV per formula unit at most."], "energy_over_the_polar_phase_meV_per_formula_unit": {"monoclinic (P2₁/c)": {"r²SCAN+rVV10": -34.2, "r²SCAN": -50.1, "PBEsol": -49.5, "LDA": -37.0, "HSE06": -61.0, "methods_agree_on_the_sign": "yes"}, "antipolar orthorhombic (Pbca)": {"r²SCAN+rVV10": -14.6, "r²SCAN": -12.0, "PBEsol": -13.3, "LDA": -15.7, "HSE06": -8.7, "methods_agree_on_the_sign": "yes"}, "tetragonal (P4₂/nmc)": {"r²SCAN+rVV10": -17.1, "r²SCAN": -11.2, "PBEsol": -18.8, "LDA": -32.5, "HSE06": -11.0, "methods_agree_on_the_sign": "yes"}}, "lowest_of_these": {"r²SCAN+rVV10": "monoclinic", "r²SCAN": "monoclinic", "PBEsol": "monoclinic", "LDA": "monoclinic", "HSE06": "monoclinic"}, "r²SCAN+rVV10_over_the_polar_phase_in_two_other_quasi_random_arrangements_searched_once_meV_per_formula_unit": [{"monoclinic": -22.6, "antipolar": -17.8, "tetragonal": -36.2}, {"monoclinic": -67.5, "antipolar": -38.1, "tetragonal": -56.4}], "changes": {"from": "Hf0.5Zr0.5O2, stress-free", "the monoclinic (P2₁/c) phase's energy over the polar phase's, in meV per formula unit": {"r²SCAN+rVV10": 4.7, "r²SCAN": 5.6, "PBEsol": 6.9, "LDA": 7.2, "HSE06": 4.6, "methods_agree_on_the_sign": "yes"}, "the antipolar orthorhombic (Pbca) phase's energy over the polar phase's, in meV per formula unit": {"r²SCAN+rVV10": 2.2, "r²SCAN": 1.0, "PBEsol": 0.7, "LDA": 0.2, "HSE06": 1.8, "methods_agree_on_the_sign": "too close to tell"}, "the tetragonal (P4₂/nmc) phase's energy over the polar phase's, in meV per formula unit": {"r²SCAN+rVV10": -71.0, "r²SCAN": -67.6, "PBEsol": -69.3, "LDA": -71.7, "HSE06": -65.2, "methods_agree_on_the_sign": "yes"}, "the polar phase's gap, in eV": {"r²SCAN+rVV10": -0.46, "r²SCAN": -0.42, "PBEsol": -0.41, "LDA": -0.43, "HSE06": -0.5, "methods_agree_on_the_sign": "yes"}, "the polar phase's last filled and first empty levels, in eV": {"HSE06": [0.14, -0.36]}}, "phases": {"polar orthorhombic (Pca2₁)": {"search": "PET-MAD relaxed 331 starts, of which 218 kept this phase, and r²SCAN+rVV10 refined 17.", "r²SCAN+rVV10": {"a_b_c_A": [5.2, 5.044, 5.069], "volume_per_cation_site_A3": 33.23, "by_element": {"Mg": {"coordination": 5.2, "bond_A": 2.09, "bader_charge_e": 1.76}, "Hf": {"coordination": 6.3, "bond_A": 2.115, "bader_charge_e": 2.71}, "Zr": {"coordination": 6.6, "bond_A": 2.139, "bader_charge_e": 2.69}, "O": {"coordination": 3.4, "bond_A": 2.125, "bader_charge_e": -1.37}}, "mean_anion_shifts_from_fluorite_A": {"tetragonal_along_a": 0.3, "polar_along_c": 0.224, "antipolar_along_c": 0.229}, "rms_shift_from_the_pure_phase_A": 0.2}, "r²SCAN": {"a_b_c_A": [5.218, 5.055, 5.083]}, "PBEsol": {"a_b_c_A": [5.194, 5.039, 5.064]}, "LDA": {"a_b_c_A": [5.142, 5.002, 5.023]}, "gap_eV": {"r²SCAN+rVV10": 4.12, "r²SCAN": 4.16, "PBEsol": 3.62, "LDA": 3.62, "HSE06": 5.22}, "lowest_sites_found": [{"what": "anion vacancy", "bonded_sites": ["Hf", "Hf", "Mg"], "nearest_dopant_A": 2.2, "nearest_vacancy_A": 2.8}, {"what": "anion vacancy", "bonded_sites": ["Hf", "Mg", "Zr"], "nearest_dopant_A": 2.0, "nearest_vacancy_A": 3.0}, {"what": "anion vacancy", "bonded_sites": ["Hf", "Hf", "Mg", "Mg"], "nearest_dopant_A": 2.1, "nearest_vacancy_A": 2.8}]}, "monoclinic (P2₁/c)": {"search": "PET-MAD relaxed 211 starts, of which 211 kept this phase, and r²SCAN+rVV10 refined 18.", "r²SCAN+rVV10": {"a_b_c_A": [5.284, 5.13, 5.143], "angles_deg": [90.0, 90.0, 99.1], "volume_per_cation_site_A3": 34.41, "by_element": {"Mg": {"coordination": 5.7, "bond_A": 2.111, "bader_charge_e": 1.77}, "Hf": {"coordination": 6.5, "bond_A": 2.112, "bader_charge_e": 2.71}, "Zr": {"coordination": 6.5, "bond_A": 2.134, "bader_charge_e": 2.67}, "O": {"coordination": 3.4, "bond_A": 2.124, "bader_charge_e": -1.37}}}, "r²SCAN": {"a_b_c_A": [5.301, 5.146, 5.155], "angles_deg": [90.0, 90.0, 99.3]}, "PBEsol": {"a_b_c_A": [5.279, 5.128, 5.144], "angles_deg": [90.0, 90.0, 99.4]}, "LDA": {"a_b_c_A": [5.233, 5.085, 5.103], "angles_deg": [90.0, 90.0, 99.4]}, "gap_eV": {"r²SCAN+rVV10": 4.15, "r²SCAN": 4.17, "PBEsol": 3.65, "LDA": 3.63, "HSE06": 5.26}, "last_filled_and_first_empty_levels'_shifts_from_the_polar_phase_eV": {"HSE06": [-0.16, -0.12]}, "lowest_sites_found": [{"what": "anion vacancy", "bonded_sites": ["Hf", "Mg", "Zr"], "nearest_dopant_A": 2.0, "nearest_vacancy_A": 6.2}, {"what": "anion vacancy", "bonded_sites": ["Hf", "Mg", "Zr"], "nearest_dopant_A": 2.0, "nearest_vacancy_A": 3.9}, {"what": "anion vacancy", "bonded_sites": ["Hf", "Hf", "Mg"], "nearest_dopant_A": 2.1, "nearest_vacancy_A": 3.9}]}, "antipolar orthorhombic (Pbca)": {"search": "PET-MAD relaxed 211 starts, of which 203 kept this phase, and r²SCAN+rVV10 refined 17.", "r²SCAN+rVV10": {"a_b_c_A": [5.181, 5.026, 5.08], "volume_per_cation_site_A3": 33.07, "by_element": {"Mg": {"coordination": 5.3, "bond_A": 2.102, "bader_charge_e": 1.77}, "Hf": {"coordination": 6.6, "bond_A": 2.12, "bader_charge_e": 2.71}, "Zr": {"coordination": 6.6, "bond_A": 2.143, "bader_charge_e": 2.68}, "O": {"coordination": 3.4, "bond_A": 2.131, "bader_charge_e": -1.37}}}, "r²SCAN": {"a_b_c_A": [5.192, 5.04, 5.094]}, "PBEsol": {"a_b_c_A": [5.174, 5.021, 5.075]}, "LDA": {"a_b_c_A": [5.132, 4.981, 5.033]}, "gap_eV": {"r²SCAN+rVV10": 4.09, "r²SCAN": 4.11, "PBEsol": 3.61, "LDA": 3.61, "HSE06": 5.2}, "last_filled_and_first_empty_levels'_shifts_from_the_polar_phase_eV": {"HSE06": [-0.08, -0.09]}, "lowest_sites_found": [{"what": "anion vacancy", "bonded_sites": ["Mg", "Zr", "Zr"], "nearest_dopant_A": 2.1, "nearest_vacancy_A": 4.7}, {"what": "anion vacancy", "bonded_sites": ["Hf", "Mg", "Zr"], "nearest_dopant_A": 2.0, "nearest_vacancy_A": 3.4}, {"what": "anion vacancy", "bonded_sites": ["Hf", "Hf", "Mg", "Mg"], "nearest_dopant_A": 2.2, "nearest_vacancy_A": 3.4}]}, "tetragonal (P4₂/nmc)": {"search": "PET-MAD relaxed 227 starts, of which 212 kept this phase, and r²SCAN+rVV10 refined 16.", "r²SCAN+rVV10": {"a_b_c_A": [5.059, 5.061, 5.111], "volume_per_cation_site_A3": 32.72, "by_element": {"Mg": {"coordination": 5.6, "bond_A": 2.122, "bader_charge_e": 1.77}, "Hf": {"coordination": 6.7, "bond_A": 2.129, "bader_charge_e": 2.72}, "Zr": {"coordination": 6.8, "bond_A": 2.157, "bader_charge_e": 2.69}, "O": {"coordination": 3.5, "bond_A": 2.144, "bader_charge_e": -1.37}}, "rms_shift_from_the_pure_phase_A": 0.25, "share_of_Hf_and_Zr_with_eight_bonds_of_those_that_vacancies_allow": 0.88}, "r²SCAN": {"a_b_c_A": [5.072, 5.073, 5.13]}, "PBEsol": {"a_b_c_A": [5.055, 5.056, 5.102]}, "LDA": {"a_b_c_A": [5.013, 5.015, 5.051]}, "gap_eV": {"r²SCAN+rVV10": 4.33, "r²SCAN": 4.35, "PBEsol": 3.82, "LDA": 3.82, "HSE06": 5.47}, "last_filled_and_first_empty_levels'_shifts_from_the_polar_phase_eV": {"HSE06": [-0.14, 0.12]}, "lowest_sites_found": [{"what": "anion vacancy", "bonded_sites": ["Hf", "Hf", "Zr", "Zr"], "nearest_dopant_A": 4.0, "nearest_vacancy_A": 5.2}, {"what": "anion vacancy", "bonded_sites": ["Hf", "Hf", "Mg", "Zr"], "nearest_dopant_A": 2.1, "nearest_vacancy_A": 5.2}, {"what": "anion vacancy", "bonded_sites": ["Hf", "Hf", "Mg", "Zr"], "nearest_dopant_A": 2.1, "nearest_vacancy_A": 5.7}]}, "non-polar orthorhombic (Pbcn)": {"search": "PET-MAD relaxed 523 starts, of which 87 kept this phase, and r²SCAN+rVV10 refined 9.", "not_found": "In r²SCAN+rVV10 it relaxed to a structure nearer to the cubic phase. It ended 0.41 Å rms from the pure cubic phase, with 12 atoms over 0.7 Å from its sites, and 19% of the way to the polar phase. That end lies at -21.6 meV per formula unit from the polar phase."}}, "r²SCAN+rVV10_structure_of_the_polar_phase": {"cell_A": [[10.4, 0.0, 0.0], [0.0, 10.087, 0.0], [0.0, 0.0, 10.137]], "fractional_positions": {"Mg": "0.0201 0.9971 0.0138; 0.2343 0.5112 0.2418; 0.5314 0.5080 0.5167", "Hf": "0.0159 0.0088 0.4936; 0.9835 0.2393 0.7454; 0.0020 0.5161 0.5059; 0.9873 0.7370 0.2511; 0.2708 0.2270 0.5024; 0.2543 0.7510 0.5153; 0.4968 0.2470 0.2646; 0.4836 0.2444 0.7529; 0.5126 0.5103 0.9968; 0.4936 0.7460 0.2429; 0.7329 0.0109 0.7514; 0.7671 0.2406 0.9964; 0.7690 0.2409 0.4940; 0.7690 0.7463 0.9994", "Zr": "0.9893 0.2404 0.2359; 0.0186 0.5105 0.0001; 0.9811 0.7518 0.7597; 0.2353 0.0099 0.2476; 0.2275 0.0068 0.7551; 0.2462 0.2390 0.9894; 0.2364 0.5079 0.7389; 0.2625 0.7431 0.9988; 0.5097 0.0116 0.0022; 0.5183 0.9978 0.4985; 0.4862 0.7354 0.7448; 0.7430 0.0106 0.2402; 0.7260 0.5070 0.2490; 0.7348 0.5059 0.7538; 0.7609 0.7403 0.5014", "O": "0.1351 0.1333 0.1214; 0.1233 0.1570 0.3742; 0.1323 0.1395 0.6219; 0.1130 0.1453 0.8695; 0.1077 0.3871 0.1560; 0.0828 0.3957 0.6441; 0.1760 0.4041 0.9038; 0.1291 0.6503 0.1260; 0.1356 0.6150 0.3828; 0.1263 0.6445 0.6297; 0.1164 0.6396 0.8744; 0.0701 0.9070 0.2000; 0.1890 0.9194 0.4333; 0.0676 0.9070 0.6687; 0.1778 0.9024 0.9237; 0.3820 0.1461 0.1328; 0.3786 0.1022 0.3812; 0.3834 0.1052 0.6261; 0.3604 0.1059 0.8792; 0.3490 0.3623 0.3621; 0.3266 0.3436 0.6586; 0.4203 0.3461 0.9275; 0.3836 0.6037 0.1407; 0.3787 0.6065 0.6014; 0.3662 0.6057 0.8709; 0.3284 0.8548 0.1665; 0.4244 0.8194 0.4223; 0.3156 0.8386 0.6823; 0.4348 0.8413 0.9259; 0.6359 0.1482 0.1261; 0.6207 0.1356 0.3751; 0.6346 0.1438 0.6223; 0.6091 0.1449 0.8764; 0.5579 0.4068 0.1685; 0.6566 0.3851 0.4107; 0.5710 0.4054 0.6871; 0.6777 0.4092 0.9315; 0.6334 0.6447 0.1228; 0.6055 0.6366 0.3724; 0.6363 0.6416 0.6284; 0.6160 0.6465 0.8764; 0.5704 0.9136 0.1780; 0.6821 0.9042 0.4233; 0.5646 0.9067 0.6761; 0.6803 0.9152 0.9318; 0.8840 0.1059 0.1160; 0.8722 0.1060 0.3699; 0.8850 0.1058 0.6180; 0.8556 0.1218 0.8603; 0.8257 0.3457 0.1702; 0.9377 0.3489 0.4139; 0.8255 0.3495 0.6592; 0.9289 0.3496 0.9146; 0.8842 0.6022 0.1283; 0.8599 0.6039 0.3774; 0.8829 0.6095 0.6303; 0.8644 0.6088 0.8790; 0.8203 0.8351 0.1821; 0.9408 0.8312 0.4347; 0.8135 0.8444 0.6786; 0.9275 0.8452 0.9293"}}, "run_times": ["one phase's search with PET-MAD, and its r²SCAN+rVV10 relaxations in our DFT code, 12 runs (93 atoms): 1,152 to 2,893 s each on 4 vCPUs (AMD EPYC).", "one phase's search with PET-MAD, and its r²SCAN+rVV10 relaxations in our DFT code, 8 runs (93 atoms): 2,027 to 7,326 s each on 8 vCPUs (AMD EPYC).", "tighter r²SCAN+rVV10 relaxations of the phases in our DFT code, 12 runs (93 atoms): 69 to 502 s each on 8 vCPUs (Intel Xeon).", "r²SCAN+rVV10 single points in our DFT code, with a search for lower electronic states and Bader charges (93 atoms): 388 s on 16 vCPUs (AMD EPYC).", "the phases, bands and saddle relaxed again in r²SCAN, in our DFT code, with steps from PET-MAD (93 atoms): 186 s on 8 vCPUs (AMD EPYC).", "tighter r²SCAN relaxations of the phases in our DFT code (93 atoms): 549 s on 8 vCPUs (Intel Xeon).", "r²SCAN single points in our DFT code, with a search for lower electronic states (93 atoms): 137 s on 16 vCPUs (AMD EPYC).", "the phases, bands and saddle relaxed again in PBEsol, in our DFT code, with steps from PET-MAD (93 atoms): 104 s on 8 vCPUs (AMD EPYC).", "tighter PBEsol relaxations of the phases in our DFT code (93 atoms): 250 s on 8 vCPUs (Intel Xeon).", "PBEsol single points in our DFT code, with a search for lower electronic states (93 atoms): 36 s on 16 vCPUs (AMD EPYC).", "the phases, bands and saddle relaxed again in LDA, in our DFT code, with steps from PET-MAD (93 atoms): 129 s on 8 vCPUs (AMD EPYC).", "tighter LDA relaxations of the phases in our DFT code (93 atoms): 231 s on 8 vCPUs (Intel Xeon).", "LDA single points in our DFT code, with a search for lower electronic states (93 atoms): 35 s on 16 vCPUs (AMD EPYC).", "HSE06 single points in our DFT code, with a search for lower electronic states (93 atoms): 48 s on one H200.", "r²SCAN+rVV10 single points in our DFT code, with a search for lower electronic states, 2 runs (93 atoms): 148 to 394 s each on 16 vCPUs (AMD EPYC)."]}